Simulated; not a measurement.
{"reaction": "B2H6 → 2 BH3", "what": "Splitting the dimer of borane, in the gas", "about": "Each species is calculated as one uncharged molecule in vacuum, in its lowest form found, whatever its form in a real solid, liquid or vapour. Molecules are chosen to fill series, and some have never been made.", "series": ["Splitting the dimer of MH3, in the gas", "Splitting the dimer of BH2Z, in the gas", "Splitting the dimer of BZ3, in the gas"], "method": {"program": "Our DFT code, in Gaussian basis sets, with all electrons and scalar relativity (X2C).", "structures": "Shapes, conformers and spins were searched with the learned potential OrbMol-v2. The lowest few of each spin were then relaxed in PBE0-D3(BJ), which also gave the harmonic vibrations. That used x2c-TZVPPall on C and H, and the energies' basis on other atoms.", "energies": "Single points on those structures, each with a search for lower electronic states, in x2c-TZVPPall (quadruple zeta from K on) with added diffuse functions, and with no counterpoise correction. Open shells are unrestricted, and so is a singlet where that lowers it. Each species has the spin that is lowest in ωB97M-V, which is the main method. ωB97M(2) is a double hybrid.", "CCSD(T)": "On restricted Hartree–Fock orbitals, in x2c-TZVPPall, plus MP2's change on going to x2c-QZVPPall with added diffuse functions. Hf to Hg instead have cc-pwCVTZ-PP and cc-pwCVQZ-PP, with core potentials. The valence is correlated, with any shells just under it, and the rest is frozen. It isn't extrapolated to a complete basis.", "ωB97M-V in PySCF": "A repeat in a second code, PySCF, on the same structures, in def2-TZVPPD, which has core potentials beyond Kr and otherwise no relativity.", "thermal_terms": "An ideal gas at 1 bar, of rigid rotors with PBE0-D3(BJ)'s unscaled harmonic vibrations. The entropy of modes under about 100 cm⁻¹ is damped by Grimme's formula. Only one conformer counts, so entropies and free energies of floppy molecules are rough. All the methods share these terms, and the spin–orbit shift.", "charges_and_bond_orders": "Intrinsic charges and spin populations come from our DFT code's own form of intrinsic atomic orbitals, and bond orders are Wiberg–Mayer indices in similar orbitals.", "spin_orbit_coupling": "Only degenerate radicals' first-order lowering is counted, from their PBE0 orbitals, or for a free atom from our DFT code's built-in PBE atom."}, "check_against_measurements": "This reaction counts as unchecked, as the check had too few cases like it. On 20 measured enthalpies of splitting dimers (halides of Li, Na, K, Al, Ga, In, Sn and Fe, and Al2Me6), ωB97M-V is off by a mean of 5 kJ/mol (3.1%), and passes the marks that were set beforehand.", "check_of_the_search": "Of 139 random reactions that were searched again, with 2.5 times the effort and other random starts, 0 of 263 species and 2 of 32 saddles came out over 4 kJ/mol lower. The largest fall in a barrier was 41 kJ/mol (13%). The reaction enthalpies moved by a mean of 0.1 kJ/mol (0.04%). That leaves out 1 whose repeat hadn't ended.", "products_less_reactants": {"enthalpy_at_298_K_kJ_per_mol": {"ωB97M-V": 165.6, "PBE0-D3(BJ)": 191.4, "r²SCAN-D4": 186.9, "ωB97M(2)": 167.3, "CCSD(T)": 160.9, "ωB97M-V in PySCF": 165.2}, "agreement": "The 6 values agree on its sign. They span 30 kJ/mol, or 18% of ωB97M-V's.", "its_parts_kJ_per_mol": {"ωB97M-V electronic energy": 185.3, "spin–orbit shift": 0.0, "PBE0-D3(BJ) zero-point energy": -27.8, "heating to 298 K": 8.1}, "PBE0-D3(BJ)_entropy_at_298_K_J_per_mol_K": 144, "ωB97M-V_Gibbs_energy_at_1_bar_kJ_per_mol": {"298 K": 123, "500 K": 93, "700 K": 63}, "D3(BJ)_dispersion's_part_of_PBE0's_value_kJ_per_mol": 4.0}, "ceilings_on_the_rate": {"method": "A rough ceiling, as no path was searched: the equilibrium constant, times the rate at which the two products would rejoin if every collision of hard spheres 5 Å across did so, and at most kT/h. A barrier to rejoining, a change of spin or the need to line up makes the real rate lower, perhaps by powers of ten. It's the forward rate alone, in the high-pressure limit, so a small molecule at a reactor's pressure can be far slower, and a surface far faster. The rates aren't checked against measurements, and an error of 10 kJ/mol changes one 8-fold at 300 °C. The methods share their entropies, whose error can be tenfold too, and isn't in the spread.", "200 °C": {"log10_of_the_rate_per_s": {"ωB97M-V": -0.8, "PBE0-D3(BJ)": -3.7, "r²SCAN-D4": -3.2, "ωB97M(2)": -1.0, "CCSD(T)": -0.3}, "spread_across_methods_in_powers_of_ten": 3.4, "in_ωB97M-V": {"set_by": "the products' parting", "ΔH_kJ_per_mol": 167, "log10_of_the_prefactor_of_exp(−ΔH/RT)_per_s": 17.6}}, "300 °C": {"log10_of_the_rate_per_s": {"ωB97M-V": 2.3, "PBE0-D3(BJ)": 0.0, "r²SCAN-D4": 0.4, "ωB97M(2)": 2.2, "CCSD(T)": 2.8}, "spread_across_methods_in_powers_of_ten": 2.8, "in_ωB97M-V": {"set_by": "the products' parting", "ΔH_kJ_per_mol": 167, "log10_of_the_prefactor_of_exp(−ΔH/RT)_per_s": 17.6}}, "400 °C": {"log10_of_the_rate_per_s": {"ωB97M-V": 4.6, "PBE0-D3(BJ)": 2.6, "r²SCAN-D4": 2.9, "ωB97M(2)": 4.4, "CCSD(T)": 4.9}, "spread_across_methods_in_powers_of_ten": 2.4, "in_ωB97M-V": {"set_by": "the products' parting", "ΔH_kJ_per_mol": 167, "log10_of_the_prefactor_of_exp(−ΔH/RT)_per_s": 17.5}}}, "species": [{"species": "B2H6", "name": "diborane", "formula": "H6B2", "spin": "singlet", "starts_relaxed": {"by the learned potential": 40, "by DFT, until clearly higher": 3}, "in_PBE0-D3(BJ)": {"bonds_to_the_centre": [{"ligand": "H", "count": 4, "distances_Å": {"B–H": 1.19}, "bond_order": 0.98, "relaxed_force_constant_N_per_m": 383, "ligand's_intrinsic_charge_e": 0.05}, {"ligand": "H", "count": 2, "binds": "bridging", "distances_Å": {"B–H": [1.314, 1.314]}, "sum_of_those_bonds'_orders": 0.94, "ligand's_intrinsic_charge_e": 0.17}], "angles_degrees": {"H–B–H": [97, 109, 122]}, "distance_between_the_centres_Å": 1.746, "bond_order_between_the_centres": 0.74, "centre's_charge_e": {"intrinsic": -0.27, "Bader": 1.82}, "dipole_moment_D": 0.0, "highest_filled_level_eV": -9.21, "orbital_gap_eV": 8.25, "zero_point_energy_kJ_per_mol": 165.1, "entropy_at_298_K_J_per_mol_K": 232, "strongest_harmonic_infrared_bands_[cm⁻¹,km/mol]": [[981, 21], [1182, 60], [1726, 402], [2605, 142], [2713, 160]], "atoms_Å": "B 0.000 0.000 0.000; H 0.104 -1.182 -0.082; H -0.586 0.297 1.137; H -0.494 0.646 -0.868; B 0.588 0.807 1.432; H 0.484 1.990 1.515; H 1.174 0.511 0.295; H 1.082 0.161 2.300"}}, {"species": "BH3", "name": "borane", "formula": "H3B", "spin": "singlet", "starts_relaxed": {"by the learned potential": 16, "by DFT, until clearly higher": 3}, "in_PBE0-D3(BJ)": {"bonds_to_the_centre": [{"ligand": "H", "count": 3, "distances_Å": {"B–H": 1.193}, "bond_order": 1.0, "relaxed_force_constant_N_per_m": 381, "ligand's_intrinsic_charge_e": 0.03}], "angles_degrees": {"H–B–H": [120]}, "centre's_charge_e": {"intrinsic": -0.08, "Bader": 1.89}, "dipole_moment_D": 0.0, "highest_filled_level_eV": -9.92, "orbital_gap_eV": 7.94, "zero_point_energy_kJ_per_mol": 68.6, "entropy_at_298_K_J_per_mol_K": 188, "strongest_harmonic_infrared_bands_[cm⁻¹,km/mol]": [[1148, 78], [1192, 23], [2695, 246]], "atoms_Å": "B 0.000 0.000 0.000; H 0.316 -0.720 -0.897; H -0.012 1.182 -0.160; H -0.305 -0.462 1.056"}}], "notes_on_the_results": {"remarks": ["The dimer is bridged by 2 H."]}, "run_times": ["search over shapes, conformers and spins, with the learned potential OrbMol-v2, 2 runs (4 to 8 atoms): 13 to 39 s each on 4 vCPUs (Intel Xeon).", "PBE0-D3(BJ) relaxations and vibrations, in our DFT code, 2 runs (4 to 8 atoms): 7 to 21 s each on 4 vCPUs (AMD EPYC).", "single points in four functionals, with PBE0's charges and bond orders, in our DFT code, 2 runs (4 to 8 atoms): 12 to 18 s each on 4 vCPUs (AMD EPYC).", "CCSD(T) in a triple-zeta basis, and MP2 in a quadruple-zeta one, in our DFT code, 2 runs (4 to 8 atoms): 3 to 6 s each on 4 vCPUs (AMD EPYC)."]}